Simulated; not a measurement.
{"formula": "Cs2NaCeCl6", "space_group": "Fm-3m", "property": "electric field gradients and quadrupole couplings", "method": {"name": "r²SCAN+U (U = 1 eV on Ce)", "program": "dft", "known_error": "In our tests on 74 crystals, none a known magnet or with a U, 83 quadrupole couplings lay typically 10% from the measured ones, but small ones can be far off, and in four salts with nearly degenerate d orbitals Fe's Mössbauer splittings were mostly 1.6 to 3 times too large."}, "notes": ["The gradients are for atoms at rest. Vzz is the tensor's principal value of largest size. A coupling is the size of eQVzz/h, for the isotope's tabulated quadrupole moment Q (Stone, IAEA, INDC(NDS)-0833, 2021).", "Spin–orbit coupling is left out, which can move the gradients at and beside Ce. In our tests it moved some heavy elements' by next to nothing, and Bi's in Bi₂Se₃ by over half.", "The gradients are those of the magnetic state, whose order, uneven filling of the orbitals or slight distortion can give a site a gradient or an asymmetry that the structure's symmetry forbids. Where it makes a site's atoms differ, the largest is given. An NQR line leaves out the hyperfine field of that order, which would split it.", "The remaining notes are on the crystal's structure and ground state.", "In our tests on UO₂, CeO₂ and CeF₃, the gap in r²SCAN+U was about 1 to 3 eV too narrow (against the measured gaps in Chen and Kaltsoyannis, J. Phys. Chem. C 126, 11426, 2022; Lukens et al., Chemical Science, 2023; and Itoh et al., Journal of Luminescence, 2009).", "r²SCAN+U can choose the wrong magnetic order, or give one to a crystal that really has none."], "caution": "The crystal's structure or ground state is in some doubt; see the notes after the results.", "structure": {"cell": {"a": 10.963}, "sites": [["Cs", "8c", 0.25, 0.25, 0.25], ["Na", "4a", 0, 0, 0], ["Ce", "4b", 0.5, 0.5, 0.5], ["Cl", "24e", 0.2497, 0, 0]], "relaxed_in": "r²SCAN+U (U = 1 eV on Ce)", "starting_structure": "a calculated one from the Materials Project"}, "values": {"sites": {"Cs": {"Vzz_1e21_V_per_m2": 0.0}, "Na": {"Vzz_1e21_V_per_m2": 0.0}, "Ce": {"Vzz_1e21_V_per_m2": 0.0}, "Cl": {"Vzz_1e21_V_per_m2": 2.05, "asymmetry": 0.0, "Vzz_axis": "along ⟨100⟩ (along its bonds to Ce and Na)", "isotope": "35Cl", "quadrupole_coupling_size_MHz": 4.06, "highest_NQR_line_MHz": 2.03}}}, "ground_state": {"method": "r²SCAN+U", "program": "dft", "energy_above_hull_meV_per_atom": 0, "magnetic_order": "ferromagnetic", "kind_of_order_is_decided_in_this_method": false}, "notes_on_the_results": {"notes": ["Among the atoms of Cl, Vzz lies along 3 different directions.", "By Löwdin's projections, Cl's p orbital along the axis of Vzz holds 1.81 electrons, and the two across it 1.86 each on average. These counts move charge from anions to cations, so they compare only between sites with like neighbours, and to about 0.03 electron. In our tests an imbalance of under 0.2 electron followed the gradient poorly.", "The remaining notes are on the crystal's structure and ground state.", "The magnetic order is undecided, since the lowest states are too close to rank with confidence. The spins lie 7.8 Å or more apart and hardly couple, so they would be paramagnetic at all but the lowest temperatures.", "The electrons with a U may settle in several states, and this is the lowest that a search found in this cell."]}, "run_times": {"this_property": ["r²SCAN+U single point with electric field gradients (10 atoms, 128 k-points, spin-polarised): 21 s on 4 vCPUs (AMD EPYC).", "r²SCAN+U single point (10 atoms, 128 k-points, spin-polarised): 29 s on 4 vCPUs (AMD EPYC).", "Together these used 3.3 vCPU-minutes."]}}